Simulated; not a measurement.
{"formula": "Nb2F13", "space_group": "P-1", "property": "orbital make-up of the electronic states", "method": {"name": "r²SCAN+rVV10, with Löwdin's projections of the states", "program": "our DFT code", "known_error": "In our tests on 61 crystals, our DFT code and VASP agreed within 0.05 eV on a centre and 1 point on a share nine times in ten, but another choice of orbitals often changes a share by 10 to 60% of itself, and typically moves a centre by 0.1 eV, or by 0.3 for an early metal's d and 0.7 for a metal's p."}, "notes": ["Our DFT code projects the states on free atoms' orbitals, made orthogonal by Löwdin's method, and our own script averages over energy, so counts and shares are approximate.", "A shell's centre is the mean energy of the middle 80% of its filled states, over all its element's atoms, and its marks are the means around their 10% and 90% points. Its count includes its share of the bonds, so a formally empty shell has one too.", "What a shell has below the lowest energy that is counted, as in the 2s bands of N, O and F, is left out, so its count can be short.", "Energies are from the valence-band top, and states are counted down to −12 eV. A shell may have gaps between its marks, so its centre is a mean and needn't be a level. Weight in a distant band can pull a mark far out, and the centre too.", "The shares of the highest filled and the lowest empty state are means over any states that are degenerate with them. Those within 0.3 eV can differ, since a flatter band nearby can outweigh that state.", "The rest of the states lies in shells that aren't named, such as most elements' outer s, or in no orbital, as between the atoms. Most metals' empty p shells aren't projected on, so their neighbours' counts and shares take in part of that weight.", "The remaining notes are on the crystal's structure and ground state.", "Where the moments lie on non-metals, the gap in r²SCAN+rVV10 can be far narrower than a hybrid functional's.", "r²SCAN+rVV10 can choose the wrong magnetic order, or give one to a crystal that really has none."], "caution": "The crystal's structure or ground state is in some doubt; see the notes after the results.", "values": {"filled_shells": {"Nb 4d": {"electrons_per_atom": 2.2, "centre_eV": -3.96, "lower_mark_eV": -4.8, "upper_mark_eV": -2.8}, "F 2p": {"electrons_per_atom": 5.3, "centre_eV": -2.51, "lower_mark_eV": -4.5, "upper_mark_eV": -0.8}}, "shares_within_0.3_eV_of_the_valence_band_top_percent": {"F 2p": 100}, "shares_within_0.3_eV_of_the_conduction_band_bottom_percent": {"F 2p": 99, "the rest": 1}, "shares_of_the_highest_filled_state_percent": {"F 2p": 100}, "shares_of_the_lowest_empty_state_percent": {"F 2p": 99, "the rest": 1}, "other_spins_edge_below_the_valence_band_top_eV": 0.0, "other_spins_edge_above_the_conduction_band_bottom_eV": 3.39, "top_and_bottom_have_opposite_spins": false}, "structure": {"cell": {"a": 5.034, "b": 6.056, "c": 7.068, "alpha": 71.86, "beta": 86.47, "gamma": 79.97}, "sites": [["Nb", "2i", 0.1687, 0.8691, 0.3295], ["F", "1a", 0, 0, 0], ["F", "2i", 0.0395, 0.6239, 0.2887], ["F", "2i", 0.0642, 0.1981, 0.1793], ["F", "2i", 0.1904, 0.0852, 0.5212], ["F", "2i", 0.3445, 0.6729, 0.5556], ["F", "2i", 0.3798, 0.568, 0.9552], ["F", "2i", 0.4896, 0.8694, 0.1917]], "relaxed_in": "r²SCAN+rVV10", "starting_structure": "a calculated one from the Alexandria database"}, "ground_state": {"method": "r²SCAN+rVV10", "program": "our DFT code", "energy_above_hull_meV_per_atom": 81, "magnetic_order": "ferromagnetic", "kind_of_order_is_decided_in_this_method": false}, "notes_on_the_results": {"notes": ["The remaining notes are on the crystal's structure and ground state.", "The magnetic order is undecided, since the lowest states are too close to rank with confidence."]}, "run_times": {"this_property": ["Our DFT code, r²SCAN+rVV10 single point with density of states (15 atoms, 100 k-points, 990-point k-mesh for the density of states, spin-polarised): 91 s on 16 vCPUs (AMD EPYC)."]}}